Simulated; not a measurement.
{"formula": "PdSi64", "space_group": "R-3m", "property": "effective masses", "method": {"name": "r²SCAN without spin–orbit coupling or phonons, as the bare bands' conductivity masses, averaged over each edge's carriers at 300 K", "program": "The DFT code and BoltzTraP2 26.3.1", "known_error": "In our tests against HSE06 with spin–orbit coupling, r²SCAN's mean masses were 8% off for the electrons of 12 semiconductors and 13% off for the holes of nine, which were mostly too light."}, "notes": ["A carrier's mass is the harmonic mean over directions.", "The distance to the next band is the least at one k-point, among the states within 0.1 eV of the edge.", "Spin–orbit coupling splits a degenerate valence top, and can make the holes' density-of-states mass lighter.", "The calculated cell is nearly 32 copies of a smaller one. That folds the bands, so the next band can be the same one, brought from another wavevector.", "The remaining notes are on the crystal's structure and ground state.", "In an intermetallic compound, boride, carbide or silicide of a transition metal, the gap in r²SCAN can be too wide as well as too narrow."], "structure": {"cell": {"a": 15.459, "c": 18.898}, "sites": [["Pd", "3a", 0, 0, 0], ["Si", "6c", 0, 0, 0.1846], ["Si", "6c", 0, 0, 0.3102], ["Si", "18h", 0.0829, 0.9171, 0.3534], ["Si", "18h", 0.0829, 0.9171, 0.4784], ["Si", "18h", 0.0845, 0.9155, 0.8539], ["Si", "18h", 0.0882, 0.9118, 0.9784], ["Si", "18h", 0.1646, 0.8354, 0.6431], ["Si", "18h", 0.1665, 0.8335, 0.5186], ["Si", "36i", 0.0004, 0.25, 0.3131], ["Si", "36i", 0.0003, 0.2505, 0.8117]], "relaxed_in": "r²SCAN", "starting_structure": "a calculated one from the Open Quantum Materials Database"}, "values": {"electron_mass_mₑ": 0.33, "electron_masses_by_direction_mₑ": {"in the ab plane": 0.34, "along c": 0.3}, "electron_density_of_states_mass_mₑ": 1.3, "effective_density_of_conduction_states_at_300_K_per_cm3": 3.5e+19, "distance_to_the_next_conduction_band_eV": 0.03, "hole_mass_mₑ": 0.32, "hole_masses_by_direction_mₑ": {"in the ab plane": 0.24, "along c": 0.95}, "hole_density_of_states_mass_mₑ": 1.0, "effective_density_of_valence_states_at_300_K_per_cm3": 2.6e+19, "distance_to_the_next_valence_band_eV": 0.0}, "ground_state": {"method": "r²SCAN", "program": "dft", "energy_above_hull_meV_per_atom": 29, "magnetic_order": "none"}, "notes_on_the_results": {"notes": ["Two bands meet at the valence top, to within 5 meV."]}, "run_times": {"this_property": ["r²SCAN single point with band energies, 7 runs (65 atoms, 3×3×3 k-mesh): from 15 s (bands at 1 k-point) to 3.0 min (bands at 320 k-points) on 16 vCPUs (AMD EPYC), summing to 11 min.", "BoltzTraP2, band interpolation and Boltzmann transport (65 atoms, 11 bands, 560 irreducible k-points): 5 s on 4 vCPUs (Intel Xeon).", "Together these used 2.9 vCPU-hours."]}}